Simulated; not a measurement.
{"formula": "KInP2S7", "space_group": "C2", "property": "core-level binding energy in X-ray photoemission", "of": {"line": "K 2p3/2"}, "method": {"name": "HSE06 without the valence electrons' spin–orbit coupling, with a core electron taken out of one atom in a supercell of 33 atoms, and the valence electrons relaxed (ΔSCF)", "program": "dft", "known_error": "In our tests without moments, this calculation in HSE06 missed 25 measured lines of B to Ti by 0.45 eV on average, mostly on the low side."}, "notes": ["The hole leaves the supercell charged. The DFT code adds 0.49 eV for its periodic images, with the electrons' permittivity of 3.8 to 5.0 that it gives in r²SCAN.", "Counted from the valence band's top, an energy tells as much of that top as of the atom's charge, and a spectrum that is counted from the Fermi level would lie higher.", "The energies are the calculation's own, with no measured line to set their scale. In the supercell, the DFT code's search for a lower state of the electrons was off. Satellites, vibrations and surfaces are left out.", "The remaining notes are on the crystal's structure and ground state.", "The gap in r²SCAN is typically 20 to 30% too narrow, by our tests."], "structure": {"cell": {"a": 8.796, "b": 10.097, "c": 6.415, "beta": 98.08}, "sites": [["K", "2a", 0, 0, 0], ["In", "2b", 0, 0.5846, 0.5], ["P", "4c", 0.2003, 0.2471, 0.586], ["S", "2b", 0, 0.1257, 0.5], ["S", "4c", 0.1493, 0.4095, 0.748], ["S", "4c", 0.1726, 0.6248, 0.2072], ["S", "4c", 0.197, 0.772, 0.6721]], "relaxed_in": "r²SCAN", "starting_structure": "a measured one from the Crystallography Open Database"}, "values": {"binding_energy_from_the_valence_band_top_eV": 291.56, "counted_from": "the valence band's top"}, "ground_state": {"method": "r²SCAN", "program": "dft", "energy_above_hull_meV_per_atom": 0, "magnetic_order": "none"}, "notes_on_the_results": {"notes": ["The same calculation in plain r²SCAN gives 294.62 eV. Part of that difference is the core's own, and alike in all of the element's crystals."]}, "run_times": {"this_property": ["HSE06 single point (11 atoms, 18 k-points): 11 s on 16 vCPUs (AMD EPYC).", "r²SCAN DFPT permittivity and Born charges with their ground state (11 atoms, 75 k-points, further k-points of its own for the field's response): 19 s on 16 vCPUs (AMD EPYC).", "pydefect, image-charge correction: 2 s on 4 vCPUs (AMD EPYC).", "HSE06 ΔSCF core-level binding energy from a ground state and a spin-polarised core-hole run (33 atoms, 6 k-points): 9.0 min on 16 vCPUs (AMD EPYC).", "r²SCAN single point (11 atoms, 18 k-points): 6 s on 4 vCPUs (AMD EPYC).", "r²SCAN ΔSCF core-level binding energy from a ground state and a spin-polarised core-hole run (33 atoms, 6 k-points): 31 s on 16 vCPUs (AMD EPYC).", "Together these used 2.7 vCPU-hours."]}}